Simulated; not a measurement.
{"formula": "La2Pd4Sb3P", "space_group": "P-4m2", "property": "band gap", "method": {"name": "HSE06, without phonons or spin–orbit coupling, but for the values that name the coupling", "program": "dft", "known_error": "In our tests HSE06 closed several narrow gaps, of up to 0.3 eV, and an optical one of 0.75 eV. A zero can also be false where the real crystal has a lower symmetry."}, "values": {"band_gap_eV": 0.0, "band_gap_with_spin_orbit_eV": 0.0}, "structure": {"cell": {"a": 4.622, "c": 10.219}, "sites": [["La", "2g", 0, 0.5, 0.2573], ["Pd", "1a", 0, 0, 0], ["Pd", "1b", 0.5, 0.5, 0], ["Pd", "2g", 0, 0.5, 0.6097], ["Sb", "1c", 0.5, 0.5, 0.5], ["Sb", "2g", 0, 0.5, 0.8668], ["P", "1d", 0, 0, 0.5]], "relaxed_in": "r²SCAN", "starting_structure": "a calculated one from the Alexandria database"}, "ground_state": {"method": "r²SCAN", "program": "dft", "energy_above_hull_meV_per_atom": 46, "band_gap_eV": 0.0, "band_gap_with_spin_orbit_eV": 0.0, "magnetic_order": "none"}, "notes_on_the_results": {"notes": ["When HSE06 is made self-consistent with spin–orbit coupling, there is still no gap."]}, "run_times": {"this_property": ["HSE06 single point with band energies (10 atoms, 64 k-points, bands at 4 k-points): 37 s on 16 vCPUs (AMD EPYC).", "r²SCAN+SOC single point with band energies (10 atoms, 128 k-points, with a search for the band edges over many further k-points): 30 s on 16 vCPUs (AMD EPYC).", "HSE06+SOC single point with band energies (10 atoms, 64 k-points, bands at 2 k-points): 2.5 min on 32 vCPUs (AMD EPYC).", "Together these used 99 vCPU-minutes."]}}